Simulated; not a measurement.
{"molecule": "TaF5(OH2)", "what": "The cross section and rate for the ionisation of aquapentafluorotantalum by electrons, with its polarisability, in the gas", "formula": "H2F5OTa", "ligands": {"OH2": "aqua"}, "about": "Each species is calculated as one molecule in vacuum, in its lowest form found. Molecules are chosen to fill series, and some have never been made.", "series": ["The ions of TaF5L (L neutral), in the gas"], "method": {"structure": "The lowest form found of the neutral, a singlet, from starts that the learned potential OrbMol-v2 proposed. It was relaxed in ωB97X-D3(BJ), in PySCF.", "cross_section": "The binary-encounter-Bethe (BEB) model of Kim and Rudd (Phys. Rev. A 50, 3954), a formula with no fitted constant, on the binding and kinetic energies of Hartree–Fock orbitals from PySCF 2.15.1. Those are in def2-TZVP. The level with the largest share (99%) of the orbital that ωB97X-D3(BJ)'s ion lacks is moved to ωB97M-V's vertical ionisation energy, as is any that lies above that, and the others keep Hartree–Fock's energies, which are often too deep. The rates depend strongly on those levels, so they're rougher than the peak. It's the total over all the ions that a collision gives, but leaves out excitation followed by autoionisation. Orbitals of like energies are listed together. Atoms beyond Ne have that basis uncontracted, and SBKJC core potentials, after Huo and Kim (Chem. Phys. Lett. 319, 576). Ionisation from those cores is left out.", "on_G₀W₀'s_levels": "The same sum, on ωB97X-D3(BJ)'s orbitals in that basis, with their binding energies from PySCF's G₀W₀ (density-fitted, by analytic continuation), and with no level moved. Each estimates a band of the photoelectron spectrum, without spin–orbit coupling, though beyond about 20 eV a real band often breaks up into satellites. Levels that DFT puts deeper than 40 eV only keep DFT's energies, and are marked so. A level's make-up is Löwdin's, in the free atoms' orbitals.", "dipole_and_polarisability": "ωB97M-V without its VV10 term, in PySCF, with all electrons in x2c-TZVPPall and diffuse functions. The polarisability is the electronic part alone, from the dipole in small static fields."}, "checks_against_measurements": ["On 1 measured peak cross section of a transition metal's compound, BEB on Hartree–Fock's levels is off by 0.30 Å² (2.0%), but that is too few to judge. BEB on G₀W₀'s levels is off by 9.7%.", "The rates, and the cross sections away from the peak, aren't checked.", "On 23 measured first photoelectron bands of transition metals' compounds (mostly closed shells), G₀W₀ is off by a mean of 0.25 eV (2.6%) and at most 0.7 eV, which passes the limit of 5% that was set beforehand. Their deeper levels aren't checked.", "On 16 measured polarisabilities (of hydrides, halides, three metallocenes and OsO4), ωB97M-V is off by a mean of 0.31 Å³ (3.6%), which passes the limit of 6% that was set beforehand, as do its trends. It had no case like this one, so this counts as unchecked."], "doubts": ["Some of these results are doubtful; see the notes after them."], "vertical_ionisation_energy_eV": {"ωB97M-V": 14.11, "PBE0-D3(BJ)": 13.53, "r²SCAN-D4": 12.89, "B2GP-PLYP-D3(BJ)": 14.5, "CCSD(T)": 14.31}, "Hartree–Fock_orbitals_[binding_eV,kinetic_eV,electrons]": [[16.8, 75.4, 2], [16.8, 89.1, 2, "moved to the ionisation energy"], [17.4, 85.0, 8], [17.8, 82.8, 6], [18.3, 77.2, 2], [19.1, 76.7, 4], [19.6, 73.4, 6], [20.2, 78.0, 2], [20.7, 62.3, 2], [23.0, 49.8, 2], [40.1, 72.7, 2], [41.8, 107.6, 4], [43.0, 104.5, 6], [54.4, 47.9, 6], [93.1, 36.3, 2], [562.8, 794.3, 2], [715.6, 1013.4, 10]], "BEB_cross_section_Å²": {"15 eV": 0.026, "20 eV": 0.656, "30 eV": 3.64, "50 eV": 7.11, "70 eV": 8.76, "100 eV": 9.66, "200 eV": 9.15, "500 eV": 6.17, "1000 eV": 3.96}, "its_peak": {"eV": 122, "Å²": 9.79}, "BEB_rate_coefficient_for_Maxwellian_electrons_m³_per_s": {"kT = 2 eV": {"value": 1.1e-17, "with_the_methods'_highest_and_lowest_ionisation_energies": [1e-17, 1.6e-17]}, "kT = 3 eV": {"value": 2.5e-16, "with_the_methods'_highest_and_lowest_ionisation_energies": [2.4e-16, 2.9e-16]}, "kT = 5 eV": {"value": 3.6e-15, "with_the_methods'_highest_and_lowest_ionisation_energies": [3.5e-15, 3.8e-15]}, "kT = 10 eV": {"value": 3.4e-14, "with_the_methods'_highest_and_lowest_ionisation_energies": [3.4e-14, 3.5e-14]}}, "on_G₀W₀'s_levels": {"G₀W₀_levels_[binding_eV,kinetic_eV,electrons,make-up]": [[14.3, 91.7, 2, "100% F 2p"], [14.8, 84.5, 6, "87% F 2p"], [15.0, 86.7, 4, "90% F 2p"], [15.4, 85.0, 6, "94% F 2p"], [15.9, 75.7, 2, "69% F 2p, 28% O 2p"], [16.7, 77.4, 4, "78% F 2p"], [16.9, 69.0, 4, "74% F 2p, 20% Ta 5d"], [17.4, 78.3, 4, "80% F 2p"], [18.7, 60.0, 2, "58% O 2p, 21% F 2p"], [21.8, 50.6, 2, "69% O 2p, 26% H 1s"], [35.2, 73.8, 2, "70% O 2s, 23% H 1s"], [35.9, 109.8, 4, "94% F 2s"], [36.8, 105.5, 6, "85% F 2s"], [48.7, 46.9, 6, "94% Ta 5p", "DFT's"], [83.0, 36.6, 2, "98% Ta 5s", "DFT's"], [526.0, 793.8, 2, "100% O 1s", "DFT's"], [673.8, 1012.9, 10, "100% F 1s", "DFT's"]], "BEB_cross_section_Å²": {"15 eV": 0.0371, "20 eV": 1.78, "30 eV": 5.43, "50 eV": 9.38, "70 eV": 11.1, "100 eV": 12.0, "200 eV": 11.0, "500 eV": 7.28, "1000 eV": 4.64}, "its_peak": {"eV": 112, "Å²": 12.0}, "BEB_rate_coefficient_for_Maxwellian_electrons_m³_per_s": {"kT = 2 eV": 3.2e-17, "kT = 3 eV": 5.6e-16, "kT = 5 eV": 6.5e-15, "kT = 10 eV": 5.1e-14}, "agreement": "Its first level, at 14.30 eV, is 1% above ωB97M-V's vertical ionisation energy. Its peak is 23% above that on Hartree–Fock's levels, and its rate at kT = 3 eV is 128% above theirs."}, "in_ωB97M-V": {"dipole_moment_D": 4.37, "mean_polarisability_Å³": 7.2}, "atoms_in_ωB97X-D3(BJ)_Å": "Ta 0.000 0.000 0.000; F -1.487 0.870 0.768; F 1.399 -1.265 -0.022; F -1.171 -1.377 -0.565; F 0.131 0.797 -1.663; F 1.139 1.209 0.881; O -0.201 -1.020 2.018; H -1.086 -1.009 2.402; H 0.160 -1.912 2.071", "notes_on_the_results": {"doubts": ["In B2GP-PLYP-D3(BJ), TaF5(OH2)⁺ at the neutral's structure slid away from the electronic state that it started in."]}, "run_times": ["ωB97X-D3(BJ) relaxations of a neutral species, with its vibrations, and its single points in four functionals and with spin–orbit coupling, and its ions at that structure, its Hartree–Fock orbitals and its dipole in small fields, in PySCF (9 atoms): 917 s on 8 vCPUs (AMD EPYC).", "ωB97X-D3(BJ) single points of a neutral and its cation, with the neutral's Hartree–Fock orbitals and G0W0 levels, in PySCF (9 atoms): 65 s on 8 vCPUs (AMD EPYC)."]}